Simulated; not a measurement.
{"material": "amorphous SiO₂/largely crystalline HfO₂ with an oxide layer of 75% Li and 25% Sc", "family": "dipole layers between amorphous silica and largely crystalline hafnia", "design": {"dopant": "Li", "codopant": "Sc", "share": 25}, "added_cations_1e14_per_cm2": {"Li": 5.44, "Sc": 1.81}, "method": "Learned potentials made this structure. NEP89 quenched the two films, and PET-MAD relaxed them, and then, with every mass set to 25 u, melted the middle of the stack at 5000 K, held it at 3200 K for 4.5 ps, cooled it to 1400 K in 9 ps and then to 100 K, and relaxed it. r²SCAN at 500 eV (PAW, Γ point, dipole correction) then relaxed it for up to 12 steps, towards 0.12 eV/Å. Atoms tagged 0 stayed where the potentials put them, and those tagged 2 moved as one body. The undoped stacks' and crystalline oxides' values were calculated beforehand in the DFT code, with the same PAW files. A threshold shift is the vacuum step of a blank, which is the same stack with a layer of HfO₂, less this stack's.", "check_against_measurements": "This method missed its check: for six elements, differences between mean shifts were 0.32 V off, where 0.25 was allowed and predicting no change gives 0.44. That supports a large change's direction, and not its size. The other quantities are unchecked. No measured shift was compared for Li. Measured with Sc alone, in other stacks: −0.05 V for a whole film of its oxide, with fixed charge taken out (Adachi et al., ECS Transactions 11(4), 157, 2007).", "limits": "There is no silicon channel, gate metal or fixed charge, and the layer was put at the interface by hand. The potentials have no explicit long-range electrostatics. PET-MAD's energies favour large dipoles more than r²SCAN's do, so it probably exaggerates differences between layers. The slab's free faces can set its gap. The melt's height is fixed by an assumed volume for each oxide, which the added thickness mostly repeats.", "note": "This is one small glass. Its step scatters from glass to glass by 0.6 to 1.2 V, depending on the layer, so only the mean of many is a prediction. A state's shares are as the DFT code divides it among the atoms, and another division would give other shares.", "zero_of_the_shifts": "The blank only adds HfO₂ to HfO₂, which should shift nothing, yet its vacuum step lies 0.26 ± 0.05 V from that of the stack with no layer, for an unknown cause. So the zero of these shifts is unsure by about that much, and those from the blank were mostly more negative than the measured ones.", "threshold_shift_of_all_cells_V": {"mean": -0.676, "standard_error": 0.066, "cells": 127, "mean_from_the_stack_with_no_layer": -0.414}, "r2SCAN": {"vacuum_step_hafnia_less_silica_eV": -0.443, "slab_gap_eV": 4.187, "highest_filled_state_shares": {"Si": 0.04, "O": 0.93, "Hf": 0.01, "Li": 0.02, "Sc": 0.0}, "lowest_empty_state_shares": {"Si": 0.1, "O": 0.58, "Hf": 0.18, "Li": 0.07, "Sc": 0.07}, "threshold_shift_V": -1.49, "largest_force_left_eV_per_angstrom": 0.154, "dopants": {"Li": {"effective_coordination_number": 3.02, "oxygen_bond_angstrom": 1.975, "share_of_its_oxygens_on_Si": 0.65, "share_of_its_oxygens_on_Hf": 0.45}, "Sc": {"effective_coordination_number": 4.72, "oxygen_bond_angstrom": 2.062, "share_of_its_oxygens_on_Si": 0.4, "share_of_its_oxygens_on_Hf": 0.7}}, "Si_O_Si_bridges": 43, "oxygens_on_one_Si": 10, "O_O_bonds": 0}, "structure_from_the_learned_potentials": {"cell_angstrom": [10.5, 10.5, 28.0], "elements": "Si O O O O Si Si O O O Si O Si O O Si Si O Si Si O O O O O O O Si O O Si O O O O O O O Si O Si Si O O Si O Si O O O O Si O O O O Si O O O Si O O Si O O Si O O Si Si Si O Hf Hf O O O O O O O O Hf O Hf O O O O O Hf O Hf O Hf O O O O O Hf Hf O O Hf Hf O O O O O Hf Hf O O O O Hf Hf O O O O Hf Hf O O O O Hf Hf O O Hf Hf O Hf Hf O O O Hf O Li Li Li Li O O O Li O Sc O O Sc Li", "tags": "00000101101101110010101010110010110000110110010101101101111000011010010022122212111111222121212112212111221211122211112212211211122222211221221111111111111111", "positions_angstrom": [[2.89, 8.423, 5.951], [7.888, 6.806, 6.299], [8.286, 2.009, 7.278], [9.665, 8.575, 5.803], [4.387, 8.602, 5.376], [10.389, 0.277, 14.763], [6.776, 9.222, 8.832], [4.11, 3.271, 10.007], [0.982, 4.785, 13.256], [8.072, 8.752, 7.969], [9.551, 8.168, 13.136], [0.111, 5.923, 10.835], [1.938, 3.24, 7.018], [7.111, 10.412, 9.895], [9.023, 1.12, 15.232], [9.362, 5.28, 10.025], [1.843, 8.073, 8.492], [3.144, 2.26, 6.538], [7.249, 7.238, 11.3], [1.388, 6.0, 6.493], [6.229, 2.142, 10.704], [4.971, 0.527, 5.786], [0.128, 8.733, 11.976], [1.742, 9.541, 5.594], [8.884, 3.83, 13.733], [8.966, 5.626, 8.487], [8.089, 5.865, 10.889], [5.091, 6.91, 13.573], [0.643, 9.047, 7.951], [0.4, 2.81, 6.714], [10.359, 2.202, 10.157], [2.182, 4.626, 6.255], [2.531, 9.73, 12.217], [1.213, 0.434, 15.682], [7.006, 9.18, 5.541], [5.868, 2.868, 6.23], [1.496, 6.551, 8.024], [10.315, 5.756, 6.195], [1.694, 8.438, 11.64], [6.596, 7.955, 9.972], [8.16, 8.385, 6.374], [6.416, 0.632, 11.255], [7.364, 0.656, 12.539], [10.125, 0.452, 6.323], [8.85, 5.644, 6.864], [1.464, 2.31, 10.703], [0.329, 9.528, 6.413], [2.011, 8.327, 10.051], [4.987, 1.571, 8.29], [9.684, 3.68, 9.986], [1.979, 7.014, 12.312], [9.874, 1.693, 7.295], [9.505, 1.417, 11.218], [4.982, 10.422, 11.502], [2.157, 7.042, 5.516], [8.23, 8.337, 12.085], [4.151, 9.688, 12.719], [2.381, 4.772, 10.991], [9.486, 6.684, 13.745], [5.635, 9.435, 7.706], [4.702, 1.822, 6.697], [6.578, 3.609, 8.592], [3.113, 8.473, 7.568], [1.328, 5.576, 11.924], [9.788, 9.259, 14.348], [1.97, 3.516, 8.603], [2.521, 3.465, 10.106], [10.328, 1.296, 8.78], [8.047, 4.34, 6.4], [5.479, 2.679, 9.395], [7.188, 3.207, 7.122], [5.518, 9.542, 6.092], [3.44, 2.116, 20.797], [10.44, 0.646, 22.19], [10.24, 4.867, 14.878], [6.936, 2.116, 20.801], [5.185, 4.603, 22.566], [5.191, 7.044, 22.617], [5.164, 8.677, 18.8], [5.192, 9.853, 22.563], [10.418, 8.895, 17.181], [6.767, 3.338, 17.041], [8.632, 8.724, 19.015], [3.439, 10.053, 18.474], [6.6, 0.84, 16.737], [10.37, 4.662, 18.134], [10.437, 4.644, 20.609], [10.434, 7.367, 20.804], [10.445, 9.895, 20.605], [3.343, 8.805, 16.83], [1.692, 9.85, 22.561], [5.117, 7.59, 16.865], [3.437, 4.644, 20.611], [3.219, 4.782, 18.463], [10.438, 2.118, 20.803], [7.092, 4.684, 18.519], [1.788, 8.722, 18.987], [3.438, 7.365, 20.807], [8.686, 4.603, 22.565], [7.12, 8.642, 16.912], [6.942, 7.363, 20.798], [1.818, 2.124, 16.976], [8.844, 7.628, 17.354], [5.617, 7.669, 14.936], [1.692, 1.792, 22.613], [3.441, 0.646, 22.188], [5.144, 2.173, 17.473], [8.684, 7.048, 22.624], [8.795, 5.982, 18.527], [1.803, 0.75, 18.636], [8.737, 3.425, 18.941], [3.444, 9.89, 20.606], [6.938, 5.897, 22.194], [8.686, 3.233, 21.092], [5.148, 3.696, 18.985], [6.235, 6.172, 17.639], [4.261, 5.641, 13.952], [0.198, 1.077, 13.401], [6.937, 0.648, 22.192], [8.688, 8.483, 21.089], [8.514, 0.695, 18.519], [1.686, 4.6, 22.565], [8.692, 9.856, 22.557], [10.4, 6.338, 16.498], [8.458, 2.11, 16.978], [1.687, 8.481, 21.089], [10.398, 1.761, 17.514], [3.583, 3.469, 16.938], [3.592, 0.963, 16.853], [5.186, 1.796, 22.619], [5.187, 3.235, 21.092], [5.191, 8.481, 21.09], [1.682, 7.042, 22.619], [6.938, 9.893, 20.608], [10.433, 5.896, 22.195], [6.865, 10.026, 18.436], [1.664, 3.436, 18.786], [1.689, 3.234, 21.089], [3.435, 5.895, 22.196], [1.484, 5.925, 18.576], [8.686, 1.796, 22.619], [6.939, 4.641, 20.61], [10.456, 10.387, 18.554], [5.178, 0.773, 18.905], [3.369, 4.858, 15.326], [6.064, 10.32, 15.03], [1.538, 0.98, 12.21], [8.005, 5.342, 12.988], [1.16, 3.868, 16.021], [4.37, 10.381, 14.116], [6.383, 6.563, 12.511], [8.91, 10.109, 11.178], [9.192, 4.022, 16.501], [8.892, 1.946, 13.135], [3.532, 6.257, 17.093], [4.438, 8.108, 12.654], [1.687, 7.518, 17.376], [3.083, 10.24, 15.47]]}, "structure_after_r2SCAN": {"cell_angstrom": [10.5, 10.5, 28.0], "elements": "Si O O O O Si Si O O O Si O Si O O Si Si O Si Si O O O O O O O Si O O Si O O O O O O O Si O Si Si O O Si O Si O O O O Si O O O O Si O O O Si O O Si O O Si O O Si Si Si O Hf Hf O O O O O O O O Hf O Hf O O O O O Hf O Hf O Hf O O O O O Hf Hf O O Hf Hf O O O O O Hf Hf O O O O Hf Hf O O O O Hf Hf O O O O Hf Hf O O Hf Hf O Hf Hf O O O Hf O Li Li Li Li O O O Li O Sc O O Sc Li", "tags": "00000101101101110010101010110010110000110110010101101101111000011010010022122212111111222121212112212111221211122211112212211211122222211221221111111111111111", "positions_angstrom": [[2.89, 8.423, 5.951], [7.888, 6.806, 6.299], [8.286, 2.009, 7.278], [9.665, 8.575, 5.803], [4.387, 8.602, 5.376], [10.204, 0.175, 14.53], [6.776, 9.222, 8.832], [4.094, 3.258, 10.018], [0.903, 4.68, 13.14], [8.072, 8.752, 7.969], [9.408, 8.1, 12.892], [0.082, 5.928, 10.778], [1.938, 3.24, 7.018], [7.122, 10.38, 9.9], [8.831, 1.009, 14.969], [9.346, 5.251, 10.002], [1.843, 8.073, 8.492], [3.144, 2.26, 6.538], [7.142, 7.157, 11.135], [1.388, 6.0, 6.493], [6.221, 2.111, 10.688], [4.971, 0.527, 5.786], [-0.013, 8.715, 11.74], [1.742, 9.541, 5.594], [8.69, 3.771, 13.441], [8.966, 5.626, 8.487], [8.027, 5.799, 10.797], [4.858, 6.767, 13.199], [0.643, 9.047, 7.951], [0.4, 2.81, 6.714], [10.317, 2.191, 10.154], [2.182, 4.626, 6.255], [2.412, 9.722, 12.171], [1.011, 0.261, 15.469], [7.006, 9.18, 5.541], [5.868, 2.868, 6.23], [1.496, 6.551, 8.024], [10.315, 5.756, 6.195], [1.584, 8.429, 11.586], [6.5, 7.9, 9.834], [8.16, 8.385, 6.374], [6.334, 0.582, 11.212], [7.175, 0.559, 12.559], [10.125, 0.452, 6.323], [8.85, 5.644, 6.864], [1.417, 2.33, 10.717], [0.329, 9.528, 6.413], [2.042, 8.282, 10.044], [4.987, 1.571, 8.29], [9.667, 3.664, 9.952], [1.792, 7.037, 12.355], [9.874, 1.693, 7.295], [9.355, 1.377, 11.095], [4.867, 10.397, 11.307], [2.157, 7.042, 5.516], [8.081, 8.288, 11.893], [4.075, 9.604, 12.517], [2.359, 4.824, 10.931], [9.359, 6.604, 13.451], [5.635, 9.435, 7.706], [4.702, 1.822, 6.697], [6.578, 3.609, 8.592], [3.113, 8.473, 7.568], [1.276, 5.565, 11.883], [9.62, 9.179, 14.091], [1.97, 3.516, 8.603], [2.499, 3.475, 10.109], [10.328, 1.296, 8.78], [8.047, 4.34, 6.4], [5.469, 2.682, 9.395], [7.188, 3.207, 7.122], [5.518, 9.542, 6.092], [3.177, 2.0, 20.392], [10.176, 0.53, 21.786], [9.998, 4.816, 14.63], [6.672, 1.999, 20.397], [4.921, 4.487, 22.162], [4.927, 6.928, 22.213], [4.938, 8.56, 18.412], [4.928, 9.736, 22.158], [10.084, 8.764, 16.847], [6.499, 3.302, 16.636], [8.256, 8.564, 18.62], [3.202, 9.929, 18.079], [6.411, 0.827, 16.404], [10.186, 4.547, 17.78], [10.173, 4.528, 20.205], [10.171, 7.251, 20.4], [10.181, 9.779, 20.201], [3.085, 8.619, 16.451], [1.429, 9.734, 22.156], [4.975, 7.508, 16.496], [3.174, 4.528, 20.207], [3.002, 4.653, 18.086], [10.174, 2.002, 20.399], [6.912, 4.626, 18.097], [1.503, 8.653, 18.583], [3.174, 7.249, 20.403], [8.422, 4.487, 22.161], [6.841, 8.717, 16.441], [6.678, 7.247, 20.394], [1.59, 2.01, 16.674], [8.427, 7.418, 17.018], [5.368, 7.469, 14.568], [1.428, 1.675, 22.209], [3.177, 0.529, 21.784], [4.909, 2.083, 17.098], [8.42, 6.932, 22.22], [8.656, 5.847, 18.284], [1.583, 0.656, 18.29], [8.431, 3.293, 18.546], [3.18, 9.774, 20.202], [6.675, 5.781, 21.789], [8.423, 3.117, 20.688], [4.916, 3.639, 18.571], [6.537, 6.267, 17.03], [3.986, 5.5, 13.466], [0.077, 1.032, 13.222], [6.673, 0.532, 21.788], [8.424, 8.367, 20.685], [8.296, 0.578, 18.184], [1.422, 4.484, 22.161], [8.428, 9.74, 22.153], [10.088, 6.279, 16.148], [8.206, 2.039, 16.684], [1.424, 8.365, 20.685], [10.161, 1.694, 17.18], [3.319, 3.332, 16.539], [3.37, 0.83, 16.495], [4.922, 1.68, 22.215], [4.923, 3.119, 20.687], [4.927, 8.365, 20.686], [1.418, 6.926, 22.215], [6.675, 9.777, 20.204], [10.17, 5.78, 21.791], [6.629, 9.957, 18.06], [1.426, 3.322, 18.454], [1.425, 3.117, 20.685], [3.171, 5.779, 21.792], [1.313, 5.839, 18.073], [8.422, 1.68, 22.214], [6.675, 4.525, 20.206], [10.23, 10.282, 18.168], [4.927, 0.677, 18.526], [3.287, 4.717, 14.964], [6.175, 10.224, 14.733], [1.566, 1.022, 12.217], [7.729, 5.189, 12.735], [0.855, 3.831, 15.85], [4.37, 10.22, 13.931], [6.213, 6.434, 12.249], [8.983, 10.027, 10.91], [8.89, 3.978, 16.192], [8.72, 1.873, 12.977], [3.682, 6.027, 16.825], [4.291, 8.024, 12.283], [1.305, 7.511, 16.968], [2.94, 10.088, 15.155]]}, "run_times": ["melt and quench of 2 cells with the learned potential PET-MAD, 64 runs (158 atoms): 2,094 to 6,253 s each on 4 vCPUs (AMD EPYC, Intel Xeon).", "r²SCAN relaxation, 127 runs (158 atoms): 86 to 1,004 s each on 16 vCPUs (AMD EPYC, Intel Xeon).", "HSE06 single point, 4 runs (158 atoms): 359 to 595 s each on 16 vCPUs (AMD EPYC, Intel Xeon)."]}